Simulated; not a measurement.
{"formula": "BaBi2O4", "space_group": "C2/m", "property": "electric field gradients and quadrupole couplings", "method": {"name": "r²SCAN+rVV10", "program": "dft", "known_error": "In our tests on 74 crystals, 83 quadrupole couplings of various elements lay typically 10% from the measured ones, and within 25% four times in five, though small ones can be far off."}, "notes": ["The gradients are for atoms at rest. Vzz is the tensor's principal value of largest size. A coupling is the size of eQVzz/h, for the isotope's tabulated quadrupole moment Q (Stone, IAEA, INDC(NDS)-0833, 2021, and for Bi arXiv:2503.19488). A site's number counts its element's sites in the structure's order. The gradients are calculated with harder PAW data than usual, which can change the gradients at elements other than Bi by about a tenth.", "Spin–orbit coupling is left out, which can move the gradients at and beside Bi. In our tests it moved some heavy elements' by next to nothing, and Bi's in Bi₂Se₃ by over half.", "The remaining notes are on the crystal's structure and ground state.", "Without spin–orbit coupling, a wide gap in r²SCAN+rVV10 of an oxide of Bi is typically within about 10% of the measured edge of absorption.", "With spin–orbit coupling a gap in r²SCAN+rVV10 is usually too narrow, so it needn't be nearer the real one than the gap without."], "caution": "Some of these results are doubtful; see the notes after them.", "values": {"sites": {"Ba": {"Vzz_1e21_V_per_m2": 9.5, "asymmetry": 0.93, "isotope": "137Ba", "quadrupole_coupling_size_MHz": 54.2, "highest_NQR_line_MHz": 30.8}, "Bi1": {"Vzz_1e21_V_per_m2": -78.5, "asymmetry": 0.45, "Vzz_axis": "at 30° to its shortest bond (to O)", "isotope": "209Bi", "quadrupole_coupling_size_MHz": 801, "highest_NQR_line_MHz": 131}, "Bi2": {"Vzz_1e21_V_per_m2": -67.7, "asymmetry": 0.82, "Vzz_axis": "at 36° to its shortest bond (to O)", "isotope": "209Bi", "quadrupole_coupling_size_MHz": 691, "highest_NQR_line_MHz": 109}, "O1": {"Vzz_1e21_V_per_m2": -6.33, "asymmetry": 0.47, "isotope": "17O", "quadrupole_coupling_size_MHz": 3.92, "highest_NQR_line_MHz": 1.13}, "O2": {"Vzz_1e21_V_per_m2": 8.68, "asymmetry": 0.17, "isotope": "17O", "quadrupole_coupling_size_MHz": 5.37, "highest_NQR_line_MHz": 1.6}, "O3": {"Vzz_1e21_V_per_m2": 7.96, "asymmetry": 0.06, "isotope": "17O", "quadrupole_coupling_size_MHz": 4.93, "highest_NQR_line_MHz": 1.48}, "O4": {"Vzz_1e21_V_per_m2": -6.51, "asymmetry": 0.52, "isotope": "17O", "quadrupole_coupling_size_MHz": 4.03, "highest_NQR_line_MHz": 1.15}}}, "structure": {"cell": {"a": 19.615, "b": 4.425, "c": 6.076, "beta": 91.65}, "sites": [["Ba", "4i", 0.232, 0, 0.2672], ["Bi", "4i", 0.0993, 0, 0.8142], ["Bi", "4i", 0.4296, 0, 0.736], ["O", "4i", 0.0843, 0, 0.165], ["O", "4i", 0.2022, 0, 0.8403], ["O", "4i", 0.3367, 0, 0.5785], ["O", "4i", 0.4033, 0, 0.0739]], "relaxed_in": "r²SCAN+rVV10", "starting_structure": "a calculated one, made by putting other elements into a structure from the Materials Project or the Crystallography Open Database and relaxing it with the learned potential PET-OMat"}, "ground_state": {"method": "r²SCAN+rVV10", "program": "dft", "energy_above_hull_meV_per_atom": 0, "magnetic_order": "none"}, "notes_on_the_results": {"notes": ["By Löwdin's projections, Bi1's p orbital along the axis of Vzz holds 0.80 electrons, and the two across it 0.54 each on average; Bi2's p orbital along the axis of Vzz holds 0.80 electrons, and the two across it 0.57 each on average. These counts move charge from anions to cations, so they compare only between sites with like neighbours, and to about 0.03 electron. They can explain a change of tens of percent in a gradient, but no smaller one.", "Where the asymmetry is near 1, Vzz's sign and axis say little.", "The remaining notes are on the crystal's structure and ground state.", "The crystal's relaxation moved far from the starting structure."]}, "run_times": {"this_property": ["r²SCAN+rVV10 single point with electric field gradients (14 atoms, 144 k-points, 800 eV cutoff): 28 s on 16 vCPUs (AMD EPYC).", "r²SCAN+rVV10 single point (14 atoms, 144 k-points): 9 s on 16 vCPUs (AMD EPYC).", "Together these used 9.9 vCPU-minutes."]}}